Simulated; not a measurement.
{"formula": "Sr2PtGeN", "space_group": "P2_1/m", "property": "electric field gradients and quadrupole couplings", "method": {"name": "r²SCAN", "program": "dft", "known_error": "In our tests on 74 crystals, 83 quadrupole couplings of various elements lay typically 10% from the measured ones, and within 25% four times in five, though small ones can be far off."}, "notes": ["The gradients are for atoms at rest. Vzz is the tensor's principal value of largest size. A coupling is the size of eQVzz/h, for the isotope's tabulated quadrupole moment Q (Stone, IAEA, INDC(NDS)-0833, 2021). A site's number counts its element's sites in the structure's order.", "Spin–orbit coupling is left out, which can move the gradients at and beside Pt. In our tests it moved some heavy elements' by next to nothing, and Bi's in Bi₂Se₃ by over half."], "caution": "Some of these results are doubtful; see the notes after them.", "structure": {"cell": {"a": 6.662, "b": 4.129, "c": 9.027, "beta": 111.56}, "sites": [["Sr", "2e", 0.1775, 0.25, 0.373], ["Sr", "2e", 0.2164, 0.25, 0.9716], ["Pt", "2e", 0.6691, 0.25, 0.2913], ["Ge", "2e", 0.5157, 0.25, 0.7288], ["N", "2e", 0.8113, 0.25, 0.8341]], "relaxed_in": "r²SCAN", "starting_structure": "a calculated one from the Alexandria database"}, "values": {"sites": {"Sr1": {"Vzz_1e21_V_per_m2": -2.07, "asymmetry": 0.08, "isotope": "87Sr", "quadrupole_coupling_size_MHz": 15.2, "highest_NQR_line_MHz": 2.54}, "Sr2": {"Vzz_1e21_V_per_m2": 2.77, "asymmetry": 0.49, "isotope": "87Sr", "quadrupole_coupling_size_MHz": 20.4, "highest_NQR_line_MHz": 3.34}, "Pt": {"Vzz_1e21_V_per_m2": null}, "Ge": {"Vzz_1e21_V_per_m2": 10.0, "asymmetry": 0.87, "isotope": "73Ge", "quadrupole_coupling_size_MHz": 47.6, "highest_NQR_line_MHz": 7.42}, "N": {"Vzz_1e21_V_per_m2": 2.26, "asymmetry": 0.26, "Vzz_axis": "towards a neighbouring Ge", "isotope": "14N", "quadrupole_coupling_size_MHz": 1.12, "highest_NQR_line_MHz": 0.91}}}, "ground_state": {"method": "r²SCAN", "program": "dft", "energy_above_hull_meV_per_atom": 86, "magnetic_order": "none"}, "notes_on_the_results": {"notes": ["In 10²¹ V/m², Vzz comes out as +19.9 (asymmetry 0.27) at Pt. That isn't given as a value, since it's what is left of large parts that cancel, on which our codes have disagreed.", "By Löwdin's projections, N's p orbital along the axis of Vzz holds 1.31 electrons, and the two across it 1.45 each on average. These counts move charge from anions to cations, so they compare only between sites with like neighbours, and to about 0.03 electron. In our tests an imbalance of under 0.2 electron followed the gradient poorly.", "At Sr1, Sr2 and Ge, a coarser mesh of k-points may change the gradient by up to a quarter, or by 0.04 × 10²¹ V/m² where it is small.", "Where the asymmetry is near 1, Vzz's sign and axis say little."]}, "run_times": {"this_property": ["r²SCAN single point with electric field gradients, 2 runs (10 atoms): 19 s (770 k-points) and 37 s (1,764 k-points) on 16 vCPUs (AMD EPYC).", "r²SCAN single point (10 atoms, 378 k-points): 19 s on 16 vCPUs (AMD EPYC).", "Together these used 20 vCPU-minutes."]}}